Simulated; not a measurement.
{"formula": "C10H12MnN2O6", "space_group": "C2/c", "property": "magnetic ordering temperature, exchange couplings and magnons", "method": {"name": "r²SCAN+rVV10 fit to collinear orders' energies, with a classical Monte Carlo", "program": "The DFT code and UppASD 6.0.2", "known_error": "On insulators in our tests, it came within a quarter of the measured ordering temperature for 8 of 17, and was mostly too high."}, "notes": ["The couplings are from the energies of collinear orders, with the relaxed crystal held. 15 runs were made, in cells of up to 124 atoms. The k-meshes have 12 to 24 points.", "The magnons are from linear spin-wave theory without anisotropy.", "The Curie–Weiss temperature is much rougher than an ordering temperature, and can have the wrong sign where couplings compete.", "A coupling's neighbours are the number of such pairs that an atom of its first site has, on average.", "With the same couplings, quantum spins S would have mean-field and Curie–Weiss temperatures (S + 1)/S times as large as these classical ones.", "For Cr, Mn, Fe and Ni, r²SCAN's couplings are about 1.2 to 2.2 times too strong (judging by Alaei et al., arXiv:2504.15764). Classical spins order too low, which partly hides that in the temperature.", "The remaining notes are on the crystal's structure and ground state.", "Without a U, the gap in r²SCAN+rVV10 of a compound with moments on an open d shell can be several times too narrow.", "r²SCAN+rVV10 can choose the wrong magnetic order, or give one to a crystal that really has none."], "caution": "Some of these results are doubtful; see the notes after them.", "values": {"neel_temperature_K": null, "mean_field_temperature_K": 14, "curie_weiss_temperature_K": -14, "model_keeps_the_order": true, "magnon_bandwidth_meV": 1.4, "fastest_magnon_speed_km_per_s": 0.9, "slowest_magnon_speed_km_per_s": 0.05, "mean_spins_with_what_they_induce_μB": {"Mn": 5.0}, "chief_couplings": [{"pair": "Mn–Mn", "distance_Å": 5.08, "neighbours": 2, "spins": "opposed", "J_meV": -1.84}, {"pair": "Mn–Mn", "distance_Å": 7.71, "neighbours": 2, "spins": "opposed", "J_meV": 0.0}, {"pair": "Mn–Mn", "distance_Å": 7.89, "neighbours": 2, "spins": "opposed", "J_meV": 0.0}, {"pair": "Mn–Mn", "distance_Å": 8.0, "neighbours": 4, "spins": "parallel", "J_meV": 0.0}, {"pair": "Mn–Mn", "distance_Å": 8.25, "neighbours": 2, "spins": "parallel", "J_meV": -0.02}]}, "structure": {"cell": {"a": 12.661, "b": 9.794, "c": 8.248, "beta": 91.51}, "sites": [["N", "8f", 0.1247, 0.1904, 0.385], ["H", "8f", 0.0753, 0.387, 0.1339], ["H", "8f", 0.0891, 0.51, 0.386], ["H", "8f", 0.112, 0.0964, 0.4342], ["H", "8f", 0.213, 0.4131, 0.133], ["H", "8f", 0.2216, 0.4592, 0.4174], ["H", "8f", 0.2509, 0.1912, 0.2244], ["Mn", "4e", 0, 0.8488, 0.25], ["C", "8f", 0.116, 0.1243, 0.0938], ["C", "8f", 0.1139, 0.3034, 0.4739], ["C", "8f", 0.1439, 0.4251, 0.373], ["C", "8f", 0.1493, 0.3688, 0.201], ["C", "8f", 0.166, 0.215, 0.2243], ["O", "8f", 0.0856, 0.3071, 0.6175], ["O", "8f", 0.0906, 0.0043, 0.1334], ["O", "8f", 0.1108, 0.1712, 0.9523]], "relaxed_in": "r²SCAN+rVV10", "starting_structure": "a measured one from the Crystallography Open Database"}, "ground_state": {"method": "r²SCAN+rVV10", "program": "dft", "energy_above_hull_meV_per_atom": 132, "magnetic_order": "antiferromagnetic"}, "notes_on_the_results": {"notes": ["They are fitted to E = −Σ J e·e over pairs of unit vectors, so a positive J favours parallel spins. There are 6 couplings, out to 8.2 Å, which take in those of longer bonds. Of the couplings, 1 is too small to tell from none, and taken as none. The fit misses the energies by 0.00 meV per spin, where those energies span 3.7 meV per spin.", "All of one atom's couplings add up to: Mn +3.64 meV. In such a sum each counts as positive where it favours this order. In the model, parallel spins lie 3.7 meV per spin above this order, with the structure held.", "In the model this order is stable against every small turn, so no spiral, canting or other order lies lower.", "In a classical Monte Carlo (UppASD) it orders at 1.0 K, against 14 K in mean field. Its couplings of over a twentieth of the strongest join the spins only into chains. The Monte Carlo's figure then rests on what little holds the order together, and on the shape of the sample that was simulated, so it isn't given as a value. Whether and where the real crystal orders would also depend on quantum fluctuations and on the anisotropy, which is left out.", "The remaining notes are on the crystal's structure and ground state.", "Its volume ends 6% smaller than in the measured structure from which it began. The calculation leaves out thermal and zero-point expansion."]}, "run_times": {"this_property": ["r²SCAN+rVV10 single point, 15 runs (spin-polarised): from 14 s (62 atoms, 24 k-points) to 34 s (124 atoms, 16 k-points) on 16 vCPUs (AMD EPYC), summing to 5.7 min.", "UppASD, classical Heisenberg Monte Carlo temperature scan with the model's ground state and spin waves (2 spins and 12 couplings per cell, supercells of some thousands of spins): 17 s on 16 vCPUs (Intel Xeon).", "Together these used 95 vCPU-minutes."]}}